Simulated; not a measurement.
{"material": "P6₃/mmc Tl(0001) on Fd-3m Fe₃O₄(111)", "family": "joints between two conductors", "design": {"substrate": "Fe3O4", "film": "Tl", "fit": 1}, "method": "One abrupt interface between two stoichiometric slabs in vacuum, at 0 K, with the film strained to the substrate. Indices are on the axes of each space group's standard setting. Each crystal was relaxed beforehand in r²SCAN+rVV10 in VASP. The learned potential PET-MAD ranked its faces and endings, and with D3 chose the arrangement, and but for magnetic metals and some other magnets set the film's thinning and inner displacements and each slab's far face, which DFT holds as they are. r²SCAN+rVV10 in our DFT code (PAW, 480 eV, dipole correction) relaxed up to 6 Å on each side of the interface, and the same atoms of each slab alone, for up to three pairs of endings. The values are those of the pair with the highest work of separation less the cost of its two cuts, which is the potential's less what the bare slabs gain in DFT.", "check_against_measurements": {"summary": "The works were compared with published values for 30 pairs. The 6 pairs of solid elements, whose values rest on estimated surface energies, were 0.27 J/m² off (root mean square), but the 24 of a metal on a carbide, nitride or boride, mostly measured as liquid drops and then raised by 28% (the median by which the solid metals' calculated surface energies exceed their liquids' measured surface tensions), were 1.3 J/m² too high on average, and their differences hardly beat predicting none (1.15 against 1.26 J/m²). The work functions of 41 faces, nearly all of elements, were 0.31 eV off, and 0.11 eV too low on average. Works between other compounds, and the distance, are unchecked. About a fifth of the library was added after this comparison: most of its magnets, ordered alloys and semimetals, every crystal of over 24 atoms, and those with Pr, Nd or a noble gas.", "properties": {"work of separation": {"bar": "missed, with an error in a change of 1.18 J/m², against a bar of 0.45 and 1.44 for predicting no change", "least_change_taken_as_resolved": "1.45 J/m²"}, "contact potential": {"bar": "missed, with an error in a change of 0.41 eV, against a bar of 0.30 and 0.82 for predicting no change", "least_change_taken_as_resolved": "0.45 eV"}}}, "warnings": ["r²SCAN often makes a magnetic metal's moments too large, as it may Fe₃O₄'s.", "Nothing tests how far the two crystals would react in time, or whether this interface could be grown. Other faces, endings or oxygen contents can give very different values."], "substrate": {"formula": "Fe3O4", "space_group": "Fd-3m", "lattice_lengths_A": [8.33, 8.33, 8.33], "face": "(111)", "cells_in_the_ending": 1, "outer_planes_before_relaxing": "Fe, O₄ at 0.6 Å, Fe₃ at 1.8 Å, O₄ at 3.0 Å", "on_the_relaxed_bare_face": "each element's outermost atom lies at a depth of 0.0 Å for Fe and 0.4 Å for O", "bare_work_function_eV": 5.11}, "film": {"formula": "Tl", "space_group": "P6_3/mmc", "lattice_lengths_A": [3.499, 3.499, 5.533], "face": "(0001)", "cells_in_the_ending": 1, "outer_planes_before_relaxing": "Tl, Tl at 2.8 Å", "note": "The lattice lengths are the unstrained crystal's, and the bare levels the strained film's.", "bare_work_function_eV": 3.72}, "fit": "3 cells of Tl(0001) on 1 of Fe₃O₄(111), with [01-10] along [10-1], in 30.0 Å² and 57 atoms; the film is strained by −2.8% and −2.8% in the plane and +3.4% along its normal", "values": {"work_of_separation_J_per_m2": 1.14, "shortest_distance_across_A": 2.49, "contact_potential_eV": -1.39}, "standard_errors": {}, "definitions": {"work_of_separation_J_per_m2": "The energy to part the interface into two relaxed slabs, with the film still strained.", "shortest_distance_across_A": "The shortest distance between an atom of the substrate and one of the film.", "contact_potential_eV": "The film's work function less the substrate's, on the bare faces that join."}, "search": ["the learned potential PET-MAD, with D3's dispersion, relaxed 32 placings of 2 pairs of endings, and has a work of separation of 1.19 J/m² for this one", "Fe₃O₄ ends, before relaxing and in one cell of its face, in Fe, O₄ at 0.6 Å, Fe₃ at 1.8 Å, O₄ at 3.0 Å", "Tl ends, before relaxing and in one cell of its face, in Tl, Tl at 2.8 Å", "the potential has no spin, and was given V in place of Fe", "in the search, magnetic Fe₃O₄ kept its bulk's structure throughout"], "other_endings": ["in the same DFT with Fe₃O₄ ending in Fe, Fe at 0.6 Å, O₄ at 1.2 Å, Fe₃ at 2.4 Å, which ranks 0.15 J/m² behind: contact potential +0.10 eV and work of separation 1.15 J/m², with a bare work function of 3.63 eV for Fe₃O₄ and Tl–O nearest across (its joined cell's furthest atom, of Tl, moved 1.09 Å)"], "bonding": "shortest distance across 2.49 Å (Tl–O, the film's atom first); contacts within 1.17 times their covalent radii and 0.7 Å of both atoms' shortest: Tl–Fe 3.3 per nm² at 2.78 Å", "magnetism": ["bulk Fe₃O₄ is ferrimagnetic, with 3.8 µB on Fe (opposed) and 3.8 µB on Fe and 4.0 µB for each formula unit, which came lowest from 7 collinear starts in VASP's r²SCAN before it was relaxed, by 116 meV for each magnetic atom; longer and non-collinear orders weren't tried, and the real crystal's may differ", "in our DFT code's spheres, which differ from VASP's, its magnetic atoms nearest the interface have 3.2 µB on Fe, against 3.0 µB on Fe at the bare face; inside the slab they have 3.5 to 3.6 µB on Fe", "with spins started as in the bulk, the joined cell has 26.4 µB, and its parts 27.5"], "moments_of_the_structures_atoms_bohr_magnetons": [3.18, -3.21, 0.09, 0.09, 0.09, 0.43, 3.69, 3.69, 3.68, 0.07, 0.08, 0.08, 0.08, -3.52, 3.62, -3.53, 0.07, 0.07, 0.07, 0.08, 3.62, 3.63, 3.63, 0.08, 0.08, 0.08, 0.07, -3.52, 3.63, -3.53, 0.07, 0.07, 0.07, 0.06, 3.71, 3.71, 3.69, 0.35, 0.06, 0.07, 0.08, -3.16, -0.0, 0.0, 0.0, -0.01, 0.02, 0.0, 0.0, -0.0, -0.0, 0.0, -0.0, 0.0, -0.01, -0.0, 0.0], "structure": {"cell_A": [[5.89, 0.0, 0.0], [-2.945, 5.101, 0.0], [0.0, 0.0, 40.96]], "symbols": "Fe Fe O O O O Fe Fe Fe O O O O Fe Fe Fe O O O O Fe Fe Fe O O O O Fe Fe Fe O O O O Fe Fe Fe O O O O Fe Tl Tl Tl Tl Tl Tl Tl Tl Tl Tl Tl Tl Tl Tl Tl", "substrate_atoms": 42, "positions_from_the_learned_potential_A": [[5.89, 0.0, 6.68], [0.0, 3.4, 7.28], [-1.53, 4.28, 7.91], [1.53, 4.28, 7.91], [-0.0, 1.64, 7.91], [2.95, 1.7, 7.95], [4.42, 0.85, 9.09], [1.47, 0.85, 9.09], [2.95, 3.4, 9.09], [5.89, 0.0, 10.22], [1.53, 2.52, 10.27], [4.36, 2.52, 10.27], [2.95, 0.06, 10.27], [0.0, 3.4, 10.89], [2.95, 1.7, 11.49], [5.89, 0.0, 12.09], [4.36, 0.88, 12.72], [1.53, 0.88, 12.72], [2.95, 3.34, 12.72], [0.0, 3.4, 12.76], [1.47, 2.55, 13.9], [4.42, 2.55, 13.9], [2.95, 0.0, 13.9], [2.95, 1.7, 15.03], [-1.42, 4.22, 15.08], [1.42, 4.22, 15.08], [-0.0, 1.76, 15.08], [5.89, 0.0, 15.7], [0.0, 3.4, 16.3], [2.95, 1.7, 16.9], [1.42, 2.58, 17.53], [-1.42, 2.58, 17.53], [-0.0, 5.04, 17.53], [5.89, 0.0, 17.57], [-1.47, 4.25, 18.71], [1.47, 4.25, 18.71], [-0.0, 1.7, 18.71], [0.0, 3.4, 19.84], [4.47, 0.82, 19.89], [1.42, 0.82, 19.89], [2.95, 3.47, 19.89], [2.95, 1.7, 20.51], [3.06, 1.31, 34.28], [1.1, 4.71, 31.42], [3.06, 1.32, 28.56], [1.27, 4.88, 25.66], [3.19, 1.55, 23.21], [0.12, 3.01, 34.28], [1.1, 1.31, 31.42], [0.12, 3.02, 28.56], [1.15, 1.55, 25.7], [0.21, 3.27, 22.34], [3.06, 4.72, 34.28], [4.05, 3.01, 31.42], [3.06, 4.72, 28.56], [-1.68, 3.33, 25.65], [-2.72, 4.97, 22.25]], "relaxed_positions_A": [[5.89, 0.0, 6.68], [0.0, 3.4, 7.28], [-1.53, 4.28, 7.91], [1.53, 4.28, 7.91], [0.0, 1.64, 7.91], [2.95, 1.7, 7.95], [4.42, 0.85, 9.09], [1.47, 0.85, 9.09], [2.95, 3.4, 9.09], [5.89, 0.0, 10.22], [1.53, 2.52, 10.27], [4.36, 2.52, 10.27], [2.95, 0.06, 10.27], [0.0, 3.4, 10.89], [2.95, 1.7, 11.49], [5.89, 0.0, 12.09], [4.36, 0.88, 12.72], [1.53, 0.88, 12.72], [2.95, 3.34, 12.72], [0.0, 3.4, 12.76], [1.47, 2.55, 13.9], [4.42, 2.55, 13.9], [2.95, 0.0, 13.9], [2.95, 1.7, 15.03], [-1.42, 4.22, 15.08], [1.42, 4.22, 15.08], [0.0, 1.76, 15.08], [5.89, 0.0, 15.72], [0.0, 3.39, 16.31], [2.95, 1.7, 16.91], [1.4, 2.58, 17.52], [-1.4, 2.57, 17.52], [0.01, 5.03, 17.54], [5.89, -0.01, 17.58], [-1.48, 4.25, 18.76], [1.49, 4.25, 18.77], [0.0, 1.68, 18.79], [-0.0, 3.42, 19.77], [4.5, 0.81, 19.86], [1.4, 0.81, 19.85], [2.95, 3.48, 19.83], [2.95, 1.69, 20.21], [3.08, 1.56, 34.06], [1.11, 4.96, 31.2], [3.08, 1.56, 28.35], [1.02, 4.78, 25.46], [3.03, 1.62, 22.99], [0.13, 3.26, 34.06], [1.11, 1.56, 31.2], [0.13, 3.26, 28.35], [0.94, 1.42, 25.46], [0.03, 3.36, 22.26], [3.08, 4.96, 34.06], [4.06, 3.26, 31.2], [3.08, 4.96, 28.35], [-1.92, 3.18, 25.58], [-2.89, 5.06, 22.05]], "largest_force_eV_per_A": 0.067}, "run_times": ["structure search with the learned potential PET-MAD and D3 (57 atoms): 74 s on 16 vCPUs (AMD EPYC).", "r²SCAN+rVV10 relaxation of a slab in our DFT code, 5 runs (15 to 57 atoms): 43 to 1,142 s each on 16 vCPUs (AMD EPYC, Intel Xeon).", "r²SCAN+rVV10 single point of a slab in our DFT code, 5 runs (15 to 57 atoms): 32 to 249 s each on 16 vCPUs (AMD EPYC, Intel Xeon)."]}